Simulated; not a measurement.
{"formula": "AgCrS2", "space_group": "P6_3/mmc", "property": "magnetocrystalline anisotropy and orbital moments", "method": {"name": "r²SCAN with spin–orbit coupling, in the projected form, by second variation", "program": "dft", "known_error": "On insulators with first-row d³ or high-spin d⁵ ions in our tests, it missed the measured anisotropy by up to 0.35 meV per magnetic atom. On eight of those in the DFT code, second variation missed by up to 0.13 meV, which was half of that crystal's measured value, and gave the wrong sign for one with a tiny anisotropy. r²SCAN has no unique form for spins that can tilt. On 60 random magnets with small cells, in the DFT code but with older PAW data and coarser k-meshes, the spin–orbit part in its multicollinear form, which we trust less, differed from the projected form's by a median of 21%, and had the other sign for 6. In the projected form, second variation came within 10% of self-consistent runs for 56 of the 58 of those that had both."}, "notes": ["The anisotropy is for 0 K, and includes the dipolar energy. We haven't tested the orbital moments against measurements.", "The remaining notes are on the crystal's structure and ground state.", "r²SCAN can choose the wrong magnetic order, or give one to a crystal that really has none."], "caution": "Some of these results are doubtful; see the notes after them.", "values": {"anisotropy_constant_MJ_per_m3": -0.35, "anisotropy_energy_meV_per_magnetic_atom": -0.17, "easy_plane_at_right_angles_to": "c", "direction_is_clear_of_the_known_error": false, "orbital_moments_μB": {"spins along c": {"Cr": -0.011}, "spins along a": {"Cr": -0.019}}}, "structure": {"cell": {"a": 3.527, "c": 14.537}, "sites": [["Ag", "2c", "1/3", "2/3", 0.25], ["Cr", "2a", 0, 0, 0], ["S", "4f", "1/3", "2/3", 0.0875]], "relaxed_in": "r²SCAN", "starting_structure": "a calculated one from the Alexandria database"}, "ground_state": {"method": "r²SCAN", "program": "dft", "energy_above_hull_meV_per_atom": 0, "magnetic_order": "antiferromagnetic"}, "notes_on_the_results": {"notes": ["In the calculated order, spins are parallel out to 7.05 Å, and opposed in all of the Cr–Cr pairs at 7.27 Å and in all at 8.08 Å. The real crystal's pattern can be another.", "Spin–orbit coupling is added to the collinear state by second variation. In r²SCAN the spin moments within atomic spheres are Cr ±2.74, S ±0.06 μB. Without spin–orbit coupling, and on a rough k-mesh, the gap is about 1.4 eV.", "The spins come out lying in the plane at right angles to c. Along c they cost 0.173 meV per magnetic atom more, so K = −0.355 MJ/m³. In our tests on insulators semilocal functionals have missed by as much as this K, so which direction is easiest is in some doubt.", "In meV per magnetic atom, the energy along a less that along c is made of −0.084 from spin–orbit coupling in second variation and −0.089 from the dipolar fields between the atoms (without a sample's shape). Half the change in each element's spin–orbit energy is Ag −0.016, Cr −0.065, S −0.003. That splits what two elements cause together equally between them, and would add up to the first part if second order were exact.", "Orbital moments are means over a site's atoms, projected on orthogonalised (Löwdin) atomic orbitals, in second variation, and positive where parallel to the atom's spin.", "The dipolar part is summed over the spin density of the run without spin–orbit coupling. It leaves out each atom's field on itself, taking an atom to be all the points that lie nearest to it. With touching spheres as the atoms, it would be −0.087 meV per magnetic atom, in place of −0.089.", "In its projected form, r²SCAN sees the spin density only along the direction that is being tested, so a tilt of the spins away from that direction has no exchange field.", "The finest k-mesh has 784 points, with a smearing of 0.05 eV. The directions are compared by their free energies at that smearing. The PAW data and the cutoff, of 528 eV, are the defaults of the DFT code.", "The remaining notes are on the crystal's structure and ground state.", "Without a U, the gap in r²SCAN of a compound with moments on an open d shell can be several times too narrow."]}, "run_times": {"this_property": ["r²SCAN single point (8 atoms, 98 k-points, spin-polarised): 9 s on 4 vCPUs (Intel Xeon).", "NumPy and SciPy, dipolar sum over the spin density: 5 s on 4 vCPUs (Intel Xeon).", "r²SCAN single point with force-theorem magnetic anisotropy, continued from the converged state, 2 runs (8 atoms, 98 k-points, spin-polarised): 29 s and 76 s (784-point k-mesh for the non-self-consistent bands) on 4 vCPUs (Intel Xeon).", "Together these used 7.9 vCPU-minutes."]}}